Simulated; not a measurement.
{"film": "amorphous SiOₓ with x = 1.5", "guest": "Rh", "charge": "+1", "method": "Plane-wave PAW DFT in our DFT code, at Γ, in fixed periodic cells with one added atom of the guest. Many starts were proposed by a learned potential, and r²SCAN found every structure here, with a cutoff of 330 eV, coarse grids and a held total spin. Energies are single points at those structures, with a free spin and the program's search for lower electronic states, in r²SCAN, r²SCAN+rVV10 and PBEsol at 570 eV, and in HSE06 and DD-PBE0 at 510 eV. (The cutoffs are smooth, and the program's warnings quote their upper ends, 10% higher.) Another method may prefer another site, spin or path than r²SCAN's. DD-PBE0 is PBE0 with 1/ε∞ of exact exchange, here 0.39. A full shell with a wide gap was tested for a magnetic state only in r²SCAN. There is no spin–orbit coupling, and no thermal or zero-point term. A cell's highest filled and lowest empty Kohn–Sham levels are given where they lie at the guest, shifted for its images, which can put them outside the gap.", "cells": "The film is modelled by 5 periodic cells, with no surface, which were chosen from 12 for a low energy and a wide gap. Each was built from chosen groups, with no dangling bond, by Wooten, Winer and Weaire's bond switching on our own rough springs, at a chosen 2.2 g/cm³, so its chemistry is assumed, and a deposited film has more defects. The learned potential PET-MAD-S 1.6 then relaxed each, with or without a brief anneal, and kept whichever of 60 or more local disturbances lowered it, and r²SCAN+rVV10 relaxed it to zero stress. This record uses 2 of them.", "check_against_measurements": "This film and charge haven't been checked. In the method's main check, which it missed, singly charged ions' barriers in SiO₂ and As₂Se₃ were about a quarter too low. Six looser comparisons were from 56% too low to 31% too high, and four disputed or doubtful measurements were missed by factors of 2 to 9.", "known_errors": "Cells' barriers scatter by a median 21% of their mean. A missed chain leaves a barrier too high, and a missed site too low. Searched twice as hard from another seed, 11 barriers under 2.8 eV moved by a mean of 7% (37% at worst). Higher ones are usually too high: 11 moved by a mean of 12% (39% at worst), mostly downwards. The RPA, at r²SCAN's structures, differed from 113 full shells' barriers by a mean of 4%, and VASP's r²SCAN from 14 barriers by 1%. In cells four times as large, 9 barriers at charge +1 moved by a mean of 1.4%, and 3 other saddles weren't found again. Real films have rarer and deeper traps, and other defects, than a few small cells do.", "film_alone": {"atoms_in_a_cell": {"Si": 44, "O": 66}, "density_g_per_cm3": 2.22, "r²SCAN_permittivity_at_Γ_as_a_median_of_three_cells": {"static": 4.45, "optical": 2.58}, "gap_at_Γ_eV": {"r²SCAN": 3.25, "r²SCAN+rVV10": 3.2, "PBEsol": 2.83, "HSE06": 4.02, "DD-PBE0": 5.84}}, "definitions": "A cell's barrier is the highest top on the lowest chain of hops found that takes the guest from its lowest site to a site at least 10 Å away, and counts from the lowest site. The search, in r²SCAN, pulled the guest from the low sites in many directions, ran elastic bands between some of them, converged the saddles that mattered, and relaxed to both sides of each. The other methods were run only at the first site and r²SCAN's one or two highest tops, so they can miss their own highest. It's that atom's own barrier, with no field and no other defect. The charge is the whole cell's, and the barrier has no correction for its images. The film's strain energy is that of its atoms as they stand, with the guest taken away, over the untouched film. Its lasting change compares the last site with the first, each emptied and relaxed. Two of the film's atoms count as bonded up to 0.33 Å over their covalent radii's sum, unless both are Si, Ge, B or P and they share two or more N, O or C neighbours. A bond is listed as broken or made only if their distance also changes by over 0.5 Å, and a metal's contacts with metals, Si or Ge aren't listed.", "this_charge's_mean_energy_over_the_stablest_at_mid-gap_eV": {"HSE06": 0.15}, "mean_barrier_eV": {"r²SCAN": 3.19, "r²SCAN+rVV10": 3.18, "PBEsol": 3.22, "HSE06": 3.38, "DD-PBE0": 3.51}, "methods_spread_percent_of_r²SCAN's": 10, "methods_agree_on_the_cells'_order": true, "rates": {"about": "log₁₀ of the rate a second of such a move, from each method's mean barrier, with an assumed prefactor of 10¹³ a second, no field, and the film and the charge unchanged. An error of 0.2 eV is 1.5 powers of ten at 400 °C.", "100 °C": {"r²SCAN": -30.1, "r²SCAN+rVV10": -29.9, "PBEsol": -30.5, "HSE06": -32.7, "DD-PBE0": -34.4, "r²SCAN's_slowest_and_fastest_cells": [-35.7, -24.4]}, "400 °C": {"r²SCAN": -10.9, "r²SCAN+rVV10": -10.8, "PBEsol": -11.1, "HSE06": -12.3, "DD-PBE0": -13.3, "r²SCAN's_slowest_and_fastest_cells": [-14.0, -7.7]}}, "by_cell": {"cell 1": {"search": "11 paths that a learned potential proposed, 272 pulls (77 of them drawing together atoms of the film that had lost a bond) and 14 bands met 168 sites and 38 converged saddles, in 12,965 force calls, of which the last 7,504 gained little or nothing.", "barrier_eV": {"r²SCAN": 3.6, "r²SCAN+rVV10": 3.59, "PBEsol": 3.66, "HSE06": 3.97, "DD-PBE0": 4.17}, "r²SCAN": {"lowest_site": {"film's_bonds_changed": {"broken": {"Si–Si": 3, "Si–O": 1}, "made": {"Si–O": 3}}, "neighbours_Å": "Si 2.15, Si 2.31, Si 2.34, Si 2.36, O 2.48", "cell's_moment_μB": 0, "highest_filled_level": {"over_the_film's_valence_edge_eV": -0.18, "share_on_the_guest": 0.32}, "lowest_empty_level": {"over_the_film's_valence_edge_eV": 1.58, "share_on_the_guest": 0.25}, "film's_strain_energy_eV": 5.68, "atoms_within_3.6_Å_of_the_guest_xyz": "Si -1.85 -0.75 -0.80; Si 1.32 -1.58 -1.05; Si -0.80 1.96 -0.99; Si 0.03 -1.70 1.64; O 1.39 1.25 1.64; Si 0.64 0.23 2.71; O 0.56 2.60 -1.55; O 2.47 -0.63 -1.73; O -2.96 -1.39 0.53; O 0.58 -2.37 -2.27; O -2.01 -1.78 -2.02; O -1.62 2.97 0.06; O -1.82 1.89 -2.31; O 2.17 -2.76 -0.27; O -0.60 1.09 3.34; O -3.38 0.18 -1.17"}, "highest_top": {"distance_from_the_lowest_site_Å": 2.0, "film's_bonds_changed_since_then": {"broken": {"Si–O": 3, "Si–Si": 1}, "made": {"Si–Si": 3}}, "neighbours_Å": "O 2.06, Si 2.28, Si 2.32, Si 2.37, O 2.54, Si 2.75", "cell's_moment_μB": 0.0, "guest's_Hirshfeld_moment_μB": 0.5, "highest_filled_level": {"over_the_film's_valence_edge_eV": -0.38, "share_on_the_guest": 0.2}, "film's_strain_energy_eV": 5.62, "atoms_within_3.6_Å_of_the_guest_xyz": "O 0.47 0.24 -1.99; Si 0.09 -2.27 -0.22; Si -2.13 -0.13 0.90; Si -1.94 0.60 -1.22; O -0.23 2.41 0.78; Si -1.11 1.62 1.92; O 2.90 0.82 0.13; Si 0.57 -1.16 -2.77; O 0.87 -2.38 -1.73; O 1.09 -2.80 1.00; O 0.00 1.15 3.03; O -2.43 -0.42 -2.39; O 0.41 -1.46 3.13"}, "hops": [{"top_eV": 3.6, "neighbours_at_the_top_Å": "O 2.06, Si 2.28, Si 2.32, Si 2.37, O 2.54, Si 2.75", "next_site_eV": 1.7, "neighbours_there_Å": "O 2.15, O 2.22, Si 2.22, Si 2.30, Si 2.82", "guest_moves_Å": 2.7, "film's_largest_move_Å": 1.7, "lesser_sites_passed": 2}, {"top_eV": 2.88, "neighbours_at_the_top_Å": "Si 2.18, Si 2.26, Si 2.34, O 2.34, O 2.38", "next_site_eV": 1.06, "neighbours_there_Å": "Si 2.15, Si 2.25, Si 2.27, O 2.35, Si 2.72", "guest_moves_Å": 2.7, "film's_largest_move_Å": 0.7, "lesser_sites_passed": 3}, {"top_eV": 2.16, "neighbours_at_the_top_Å": "Si 2.19, Si 2.20, Si 2.28, Si 2.51, Si 2.89", "next_site_eV": 1.44, "neighbours_there_Å": "Si 2.14, Si 2.20, O 2.32, Si 2.34, O 2.36", "guest_moves_Å": 1.8, "film's_largest_move_Å": 0.4}, {"top_eV": 3.4, "neighbours_at_the_top_Å": "Si 2.21, Si 2.21, O 2.42, O 2.47, O 2.49", "next_site_eV": 2.4, "neighbours_there_Å": "O 2.09, O 2.10, Si 2.17, Si 2.23", "guest_moves_Å": 3.5, "film's_largest_move_Å": 0.6, "lesser_sites_passed": 2}, {"top_eV": 2.88, "neighbours_at_the_top_Å": "O 2.06, O 2.17, O 2.29", "next_site_eV": 2.13, "neighbours_there_Å": "O 2.10, O 2.19, Si 2.23, Si 2.29", "guest_moves_Å": 2.7, "film's_largest_move_Å": 1.1, "lesser_sites_passed": 2}, {"top_eV": 3.38, "neighbours_at_the_top_Å": "O 2.13, Si 2.16, Si 2.21", "next_site_eV": 1.65, "neighbours_there_Å": "Si 2.08, Si 2.23, Si 2.29, O 2.30", "guest_moves_Å": 3.2, "film's_largest_move_Å": 1.0, "lesser_sites_passed": 2}], "film's_bonds_changed_at_the_end": {"broken": {"Si–Si": 2, "Si–O": 3}, "made": {"Si–Si": 3, "Si–O": 1}}, "lasting_change_in_the_film_eV": 0.16}}, "cell 2": {"search": "8 paths that a learned potential proposed, 275 pulls (99 of them drawing together atoms of the film that had lost a bond) and 13 bands met 107 sites and 38 converged saddles, in 13,321 force calls, of which the last 4,083 gained little or nothing.", "barrier_eV": {"r²SCAN": 2.77, "r²SCAN+rVV10": 2.77, "PBEsol": 2.79, "HSE06": 2.79, "DD-PBE0": 2.85}, "r²SCAN": {"lowest_site": {"film's_bonds_changed": {"broken": {"Si–Si": 1}}, "neighbours_Å": "Si 2.18, Si 2.19, Si 2.22, Si 2.38, Si 2.65", "cell's_moment_μB": 0, "lowest_empty_level": {"over_the_film's_valence_edge_eV": 1.06, "share_on_the_guest": 0.2}, "film's_strain_energy_eV": 4.52, "atoms_within_3.6_Å_of_the_guest_xyz": "Si 1.58 -0.12 1.50; Si 1.47 -1.20 -1.09; Si -0.32 1.14 -1.88; Si -2.22 0.86 0.05; Si -0.94 0.56 2.41; O -2.31 1.16 1.68; O -3.15 -0.40 -0.43; O 0.95 -2.59 -1.70; O -1.74 -2.23 -1.68; O -0.10 2.74 -1.98; O -0.01 -2.85 1.84; O -0.73 0.54 -3.33; O 2.04 -1.33 2.47; O 2.98 -0.97 -1.53; Si -2.92 -1.99 -0.59"}, "highest_top": {"distance_from_the_lowest_site_Å": 8.2, "film's_bonds_changed_since_then": {"made": {"Si–Si": 1}}, "neighbours_Å": "Si 2.14, Si 2.16, Si 2.25, O 2.33, O 2.67", "cell's_moment_μB": 0, "highest_filled_level": {"over_the_film's_valence_edge_eV": -0.52, "share_on_the_guest": 0.67}, "lowest_empty_level": {"over_the_film's_valence_edge_eV": 0.65, "share_on_the_guest": 0.27}, "film's_strain_energy_eV": 2.42, "atoms_within_3.6_Å_of_the_guest_xyz": "Si 0.68 1.44 -1.43; Si -1.24 1.71 0.49; Si 2.02 -0.55 -0.81; O -1.63 0.52 1.59; O 2.47 -0.64 0.74; O -1.65 -2.02 0.56; O 1.31 -1.91 -1.34; Si -2.42 -0.92 1.50; O -2.47 2.05 -0.46; O -0.67 3.06 1.09; O 1.79 2.61 -1.34; O -1.57 0.07 -3.10"}, "hops": [{"top_eV": 0.77, "neighbours_at_the_top_Å": "Si 2.15, Si 2.20, Si 2.32, O 2.32", "next_site_eV": 0.11, "neighbours_there_Å": "Si 2.11, O 2.23, Si 2.25, Si 2.34", "guest_moves_Å": 2.1, "film's_largest_move_Å": 1.1, "lesser_sites_passed": 1}, {"top_eV": 2.13, "top_is": "the highest point of a pull or a band, as no saddle converged", "neighbours_at_the_top_Å": "Si 2.33, Si 2.36, Si 2.48, Si 2.51, O 2.52, O 2.63, Si 2.75, Si 2.92", "next_site_eV": 1.08, "neighbours_there_Å": "Si 2.13, Si 2.30, O 2.30, Si 2.30, O 2.51", "guest_moves_Å": 3.4, "film's_largest_move_Å": 1.0}, {"top_eV": 2.47, "neighbours_at_the_top_Å": "Si 2.15, Si 2.31, O 2.50, Si 2.55, Si 2.82, Si 2.96", "next_site_eV": 2.03, "neighbours_there_Å": "Si 2.29, Si 2.29, O 2.33, Si 2.40, Si 2.41", "guest_moves_Å": 1.8, "film's_largest_move_Å": 1.4, "lesser_sites_passed": 2}, {"top_eV": 2.55, "neighbours_at_the_top_Å": "Si 2.15, Si 2.21, O 2.35, Si 2.59, Si 2.80", "next_site_eV": 1.73, "neighbours_there_Å": "Si 2.12, Si 2.22, O 2.25, Si 2.29", "guest_moves_Å": 1.3, "film's_largest_move_Å": 1.3}, {"top_eV": 2.77, "neighbours_at_the_top_Å": "Si 2.14, Si 2.16, Si 2.25, O 2.33, O 2.67", "next_site_eV": 1.17, "neighbours_there_Å": "Si 2.12, Si 2.25, Si 2.32", "guest_moves_Å": 3.0, "film's_largest_move_Å": 1.3, "lesser_sites_passed": 1}, {"top_eV": 2.28, "neighbours_at_the_top_Å": "Si 2.12, Si 2.13, Si 2.51, O 2.59, Si 2.81", "next_site_eV": 0.69, "neighbours_there_Å": "Si 2.20, Si 2.25, Si 2.31, O 2.60, O 2.66", "guest_moves_Å": 1.8, "film's_largest_move_Å": 1.0}], "film's_bonds_changed_at_the_end": {"broken": {"Si–Si": 1}, "made": {"Si–Si": 1, "Si–O": 1}}, "lasting_change_in_the_film_eV": 1.84}}}, "doubts": ["Some of these results are doubtful; see the notes after them."], "notes_on_the_results": {"doubts": ["At the highest top in cell 1, in r²SCAN, r²SCAN+rVV10 and HSE06, a hole lies in the film, or in a new bond between its anions.", "At the highest top in cell 1, in DD-PBE0, much of the spin lies in the film, away from the guest.", "At the highest top in cell 1, the state in r²SCAN, r²SCAN+rVV10, HSE06 and DD-PBE0 has opposite spins on different atoms, but the structure was found without spin.", "In cell 2 the guest leaves the film damaged, so a lower way probably exists, which may be a collective one."]}, "run_times": ["further relaxations at one charge, in r²SCAN at the searches' cutoff, in our DFT code, 2 runs (111 atoms): 96 to 110 s each on one H100.", "a stretch of the search for hops, in r²SCAN at the searches' cutoff, in our DFT code, 4 runs (111 atoms): 409 to 825 s each on one H100.", "searches for saddles and their ends with a learned potential, and not DFT, 4 runs (111 atoms): 491 to 560 s each on one shared H100.", "saddles from proposed paths, in r²SCAN at the searches' cutoff, in our DFT code, 2 runs (111 atoms): 262 to 289 s each on one H100.", "bands that could complete a lower chain, in r²SCAN at the searches' cutoff, in our DFT code, 2 runs (111 atoms): 21 to 62 s each on one H100.", "single points in r²SCAN, with the search for lower states, in our DFT code, 8 runs (110 to 111 atoms): 94 to 969 s each on 8 vCPUs (AMD EPYC 9755).", "single points in r²SCAN, then r²SCAN+rVV10, then PBEsol, with the search for lower states, in our DFT code, 4 runs (111 atoms): 175 to 330 s each on 8 vCPUs (AMD EPYC 9755).", "single points in HSE06, then DD-PBE0, with the search for lower states, in our DFT code, 4 runs (111 atoms): 28 to 34 s each on one H100.", "relaxations of the film with the guest taken out, in r²SCAN at the searches' cutoff, in our DFT code, 2 runs (110 atoms): 364 to 415 s each on 4 vCPUs (AMD EPYC 9755)."]}